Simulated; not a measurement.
{"formula": "BaCaSiS4", "space_group": "P2_1/m", "property": "relaxed structure and formation energy", "method": {"name": "r²SCAN+rVV10", "program": "dft", "known_error": "On compounds with a large volume per atom in our tests, it missed measured formation enthalpies by 0.06 eV per atom and volumes by 1.7% on average. Its competing phases and elements may have used one too. Put on one zero, their energies agreed within 0.13 meV per atom in nine of ten, but about one magnetic run in fifty ended in another state."}, "notes": ["A learned potential took the relaxation's first steps, and DFT finished it. No distortion of lower symmetry was looked for, except any that an order of spins or orbitals brings, so the crystal may be unstable against one.", "The hull is built from a list of measured and predicted phases of these elements, in the same method. Most of those were relaxed by a learned potential and then loosely by DFT, which in a few left the potential's cell as it was.", "A label such as S1 counts that element's sites, in the structure's order.", "The formation energy is relative to bcc Ba, fcc Ca, diamond Si and orthorhombic S₈.", "Our list of phases has no other structure of this formula, so none was compared.", "The gap in r²SCAN+rVV10 is typically 20 to 30% too narrow, by our tests."], "caution": "Some of these results are doubtful; see the notes after them.", "structure": {"cell": {"a": 6.485, "b": 6.642, "c": 8.358, "beta": 108.11}, "sites": [["Ba", "2e", 0.2291, 0.25, 0.43], ["Ca", "2e", 0.2722, 0.25, 0.9484], ["Si", "2e", 0.7169, 0.25, 0.8149], ["S", "2e", 0.9057, 0.25, 0.6468], ["S", "2e", 0.909, 0.25, 0.0683], ["S", "4f", 0.4973, 0.5001, 0.2345]], "relaxed_in": "r²SCAN+rVV10", "before_relaxation": {"source": "a calculated one from the Alexandria database", "space_group": "P2_1/m", "cell": {"a": 6.59, "b": 6.736, "c": 8.428, "beta": 107.82}, "sites": [["Ba", "2e", 0.2309, 0.25, 0.4303], ["Ca", "2e", 0.2719, 0.25, 0.9486], ["Si", "2e", 0.7213, 0.25, 0.8167], ["S", "2e", 0.9098, 0.25, 0.6494], ["S", "2e", 0.9119, 0.25, 0.0682], ["S", "4f", 0.4917, 0.5025, 0.2327]]}}, "values": {"formation_energy_eV_per_atom": -1.85, "energy_above_hull_meV_per_atom": 0, "cohesive_energy_eV_per_atom": 4.93, "band_gap_eV": 2.99, "gap_is_direct": false, "least_direct_gap_eV": 3.2, "density_g_per_cm3": 3.24, "volume_Å3_per_atom": 24.44, "magnetic_order": "none", "dimensions_of_bonding": 3, "is_polar": false, "nearest_neighbours_Å": {"Si–S": 2.1, "Ca–S": 2.83, "Ba–S": 3.09}, "neighbours": {"Ba": "8 S at 3.09 to 3.44 Å", "Ca": "8 S (6 at 2.83 to 2.96 and 2 at 3.51 Å) and 2 Si at 3.40 and 3.42 Å [1 more S at 3.94 Å]", "Si": "4 S (1 at 2.10, 2 at 2.12 and 1 at 2.13 Å) [SiS₄ tetrahedron, angles 103 to 113°]", "S1": "1 Si at 2.13 Å, 1 Ca at 2.88 Å and 3 Ba (1 at 3.17 and 2 at 3.44 Å)", "S2": "1 Si at 2.10 Å, 3 Ca (1 at 2.83 and 2 at 3.51 Å) and 1 Ba at 3.09 Å", "S3": "1 Si at 2.12 Å, 2 Ca at 2.90 and 2.96 Å and 2 Ba at 3.20 and 3.27 Å"}, "shortest_distances_of_other_pairs_Å": {"Ba–Si": 3.75}, "lowest_mixture_of_other_formulas": [{"formula": "Ca2SiS4", "space_group": "Pnma", "share_of_atoms": 0.5, "formation_energy_eV_per_atom": -1.776, "structure_is_from": "the Materials Project"}, {"formula": "Ba2SiS4", "space_group": "P2_1/m", "share_of_atoms": 0.5, "formation_energy_eV_per_atom": -1.919, "structure_is_by_analogy": true}], "energy_above_that_mixture_meV_per_atom": -2}, "notes_on_the_results": {"notes": ["In a separate calculation of its elastic constants at 0 K, a strain lowered the structure's energy, so it came out mechanically unstable. These values are for it undistorted.", "Through its 8 S, Ba shares faces with 2 Ca, edges with 4 Ba, 2 Ca and 3 Si, and corners with 2 Ba, 4 Ca and 2 Si. Through its 8 S, Ca shares faces with 2 Ba, edges with 2 Ba, 4 Ca and 4 Si, and corners with 4 Ba and 2 Ca. Through its 4 S, Si shares edges with 3 Ba and 4 Ca, and corners with 2 Ba.", "The relaxed crystal is itself among the listed phases, one from Alexandria.", "No moments survive from a start with parallel spins.", "The band gap is indirect, from Γ to the zone-boundary point k = (0.5, 0, 0). The least direct gap lies at the zone-boundary point k = (0.5, 0, 0). Here k is in the reciprocal axes of the conventional cell."]}, "run_times": {"relaxation_and_ground_state": ["The learned potential PET-MAD, first guess at the structure, which DFT may not use (14 atoms): 20 s on 4 vCPUs (AMD EPYC).", "r²SCAN+rVV10 single point (14 atoms, 24 k-points, spin-polarised): 20 s on 4 vCPUs (AMD EPYC).", "r²SCAN+rVV10 single point (14 atoms, 120 k-points): 9 s on 16 vCPUs (AMD EPYC).", "r²SCAN+rVV10 relaxation (14 atoms, 24 k-points, 6 steps): 10 s on 16 vCPUs (AMD EPYC).", "r²SCAN+rVV10 single point with band energies, 2 runs (14 atoms, 30 k-points): 5 s (bands at 21 k-points) and 13 s (bands at 76 k-points) on 16 vCPUs (AMD EPYC).", "Together these used 13 vCPU-minutes."]}}